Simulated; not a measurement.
{"formula": "Y4Ti3GeO14", "space_group": "R-3m", "property": "point defect", "of": {"defect": "Sb on Ge's site"}, "method": {"name": "HSE06 supercell at one k-point, with the atoms held where r²SCAN left them after a search in PBEsol, and corrected for its size", "program": "VASP 6.6.1, with our DFT code for the band gap and the permittivities, and pydefect 0.10.1 for the correction"}, "notes": ["Charges from +1 to −1 were calculated, in a supercell of 88 atoms whose images lie 10.1 Å apart. There, at one mean-value k-point, away from Γ, VASP relaxed ten defect structures with PBEsol, and then, with r²SCAN, the best at each charge that the defect held. A relaxation stops, often at its first step in the second functional, once it is predicted to gain under 4 meV more in the first or 8 meV in the second, and that gain is counted. One that runs out of steps may have up to 50 meV left. The size correction (after Kumagai and Oba) uses a static permittivity of 42 to 103 by axis.", "Only the nearest neighbours are listed, so longer bonds may be left out.", "In such a compound of Ti, HSE06's gap may be too wide as well as too narrow, and the levels' depths err with it.", "The remaining notes are on the crystal's structure and ground state.", "In a wide-gap oxide of Ti, V, Nb, Ta, Mo or W, the gap in r²SCAN is typically 0 to 15% below the measured edge of absorption, by our tests."], "caution": "Some of these results are doubtful; see the notes after them.", "values": {"host_band_gap_eV": 4.49, "stable_charges": null, "transition_levels": [{"charges": "+1/0", "above_valence_band_eV": null, "below_conduction_band_eV": null}]}, "structure": {"cell": {"a": 7.116, "c": 17.373}, "sites": [["Y", "3a", 0, 0, 0], ["Y", "9d", 0.5, 0, 0.5], ["Ti", "9e", 0.5, 0, 0], ["Ge", "3b", 0, 0, 0.5], ["O", "6c", 0, 0, 0.1255], ["O", "18h", 0.132, 0.868, 0.4435], ["O", "18h", 0.1362, 0.8638, 0.6949]], "relaxed_in": "r²SCAN", "starting_structure": "a guess, made by putting other elements into another crystal's structure, and relaxing or resizing it with learned potentials"}, "ground_state": {"method": "r²SCAN", "program": "our DFT code", "energy_above_hull_meV_per_atom": 6, "magnetic_order": "none"}, "notes_on_the_results": {"notes": ["VASP then ran HSE06 on three of the defect's structures and on the perfect cell, with the atoms held. Those are the states that were stable in r²SCAN or might become so, and the hybrid hasn't tested any other charge. The valence-band top is the perfect cell's highest level, moved by r²SCAN's step from its k-point to the true top, and the gap of 4.5 eV is HSE06's by our DFT code.", "The study in r²SCAN has these doubts. An electron traps itself beside it by 0.59 eV, and in the perfect crystal by 0.56 eV, so the defect hardly binds it, and the energy and levels at a charge of 0 aren't counted. The hybrid ran only on its structures, so a level beside a charge of 0 isn't settled here either.", "As the Fermi level rises through the gap, the defect's charge seems to go from +1 to 0. (+1/0) isn't settled, and came out 3.85 eV above the valence-band top and 0.64 eV below the conduction-band bottom. No negative state was found to be stable in the gap (though the crossing (0/−1) lies only 0.01 eV inside the conduction band).", "Counting from the valence-band top, the study from r²SCAN's energies, in the same gap, has (+1/0) at 3.90 eV; (0/−1) unsettled at 4.33 eV. That study's energy at a charge of 0 isn't plain r²SCAN's, whose self-interaction tends to spread a carrier. The trapped electron's energy is taken from its orbital, as calculated in the same structure without that carrier. Not all of that study's levels are settled.", "At a charge of +1, it has 6 O at 1.96 Å, where Ge had 6 O at 1.90 Å. At a charge of 0, with one unpaired electron and 92% of the atoms' spin on one Ti, it has 6 O at 1.97 Å, where Ge had 6 O at 1.90 Å.", "With self-interaction taken out, the study in r²SCAN traps an electron 0.59 eV from the conduction-band bottom, at a charge of 0. Methods can differ by half an eV or more on such a carrier, even on one structure."], "on_the_method": {"known_error": "Twenty donors' levels were 0.13 eV from measured ones on average, but the eight deeper than 0.1 eV were 0.3 off and the worst 1.2."}}, "run_times": {"this_property": ["Our DFT code, r²SCAN single point (22 atoms, 50 k-points): 5 s on 4 vCPUs (AMD EPYC).", "Our DFT code, HSE06 single point with band energies (22 atoms, 3×3×3 k-mesh, bands at 2 k-points): 47 s on 16 vCPUs (AMD EPYC).", "Our DFT code, r²SCAN single point with band energies (22 atoms, 4×4×4 k-mesh, bands at 4 k-points): 7 s on 4 vCPUs (AMD EPYC).", "Our DFT code, r²SCAN DFPT Γ-point phonons, permittivity and Born charges with their ground state (22 atoms, 50 k-points, further k-points of its own for the field's response): 40 s on 16 vCPUs (AMD EPYC).", "pydefect, finite-size charge corrections, 15 runs: 2 to 3 s each on 4 vCPUs, summing to 36 s.", "Its runs, timed or not, include those on the perfect crystal, and the semilocal search for the defect's structures."]}}